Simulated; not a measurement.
{"formula": "Na3Ca2YbBiSb2", "space_group": "Amm2", "property": "Bader charges", "method": {"name": "r²SCAN+rVV10, with Bader's analysis of the density", "program": "our DFT code", "known_error": "In our tests on over 100 crystals, our DFT code's and VASP's mean charges of an element differed by 0.01 e in the median, and by about 0.3 e at most, in perchlorates, where our DFT code's match a calculation with all the electrons."}, "notes": ["A Bader charge is not an oxidation state: in a salt it's usually smaller, and in an alloy it also counts how the atoms share the space.", "Our own script averages the atoms' charges, and gives any maximum of the density on a bond between two like atoms of a non-metal or metalloid to those atoms.", "The values leave out spin–orbit coupling.", "The remaining notes are on the crystal's structure and ground state.", "r²SCAN binds trivalent Yb too weakly, by about 0.6 eV for each Yb atom beyond its usual error, and divalent YbCl₂ by 0.4, in our tests against measurement.", "r²SCAN puts ytterbium's filled 4f states too high, so the real gap may be much wider than r²SCAN's.", "With spin–orbit coupling a gap in r²SCAN+rVV10 is usually too narrow, so it needn't be nearer the real one than the gap without."], "structure": {"cell": {"a": 4.686, "b": 13.768, "c": 7.995}, "sites": [["Na", "2a", 0, 0, 0], ["Na", "4d", 0, 0.1237, 0.3665], ["Ca", "4e", 0.5, 0.2104, 0.0331], ["Yb", "2b", 0.5, 0, 0.6614], ["Bi", "2b", 0.5, 0, 0.2476], ["Sb", "4d", 0, 0.1648, 0.7429]], "relaxed_in": "r²SCAN+rVV10", "starting_structure": "a calculated one from the Open Quantum Materials Database"}, "values": {"mean_charges_e": {"Na": 0.77, "Ca": 1.4, "Yb": 1.31, "Bi": -2.13, "Sb": -2.14}, "mean_basin_volumes_Å3": {"Na": 9.7, "Ca": 17.1, "Yb": 21.7, "Bi": 60.9, "Sb": 56.0}}, "ground_state": {"method": "r²SCAN+rVV10", "program": "our DFT code", "energy_above_hull_meV_per_atom": 28, "magnetic_order": "none"}, "notes_on_the_results": {"notes": ["The remaining notes are on the crystal's structure and ground state.", "Spin–orbit coupling takes the ground state's density of states at the Fermi level from 0.00 to 4.17 per eV per atom."]}, "run_times": {"this_property": ["Our DFT code, r²SCAN+rVV10 single point with Bader charges (9 atoms, 144 k-points): 67 s on 4 vCPUs (Intel Xeon)."]}}